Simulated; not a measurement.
{"subject": "Diffusion of one W adatom on one layer of pseudomorphic Mo on Ta(110)", "series": ["Adatoms on one layer of pseudomorphic Mo on Ta(110), in which the adatom changes", "W adatoms on Ta(110), with a pseudomorphic cap beneath them, in which the cap changes"], "substrate": "The cell has Mo₁₆Ta₄₈ and one adatom, in 11.41 × 11.41 Å at 109°, and is 22.5 Å high. It was cut from the bcc crystal (a = 3.294 Å in r²SCAN+rVV10), with close-packed rows along x, and its lowest 32 atoms are held. The added element's arrangement is a chosen model, begun on the sites that continue the metal's own stacking, and wasn't compared with others, such as mixed, clustered or misfitted ones. The clean slab was relaxed in each semilocal method, also from one random shake, which found nothing lower by over 0.02 eV. No other reconstruction was tried, whatever the real face does.", "method": {"r²SCAN+rVV10": "Plane-wave PAW in the DFT code, with a cutoff of 450 eV (the middle of a smooth one), 3 × 3 k-points centred on Γ, Gaussian smearing of 0.15 eV extrapolated to zero, and a dipole correction. Sites and saddles were run without spin, unless a test of each found a lower magnetic state. Each site and saddle is converged to 0.03 eV/Å on DFT's own forces, and each saddle's DFT curvature along its path is negative or nearly zero, unless a doubt says otherwise. Forces had an SCF tolerance of 1e-6 eV an atom, which is looser than the default. Each energy had the default, and the program's search for lower electronic states.", "PBEsol": "Converged in the same way at its own lattice constant (-0.4%), with a cutoff of 420 eV. Its points began at r²SCAN+rVV10's, and it had no search of its own for other sites or paths.", "RPBE": "Converged in the same way at its own lattice constant (+1.4%), with a cutoff of 420 eV. Its points began at r²SCAN+rVV10's, and it had no search of its own for other sites or paths.", "search": "The learned potential PET-MAD-S v1.6.0 and then PET-OMat-S v1.0.0, corrected to this case's 25 r²SCAN+rVV10 points, proposed the structures. From 6 unlike places it found 1 site and traced 2 paths between sites, and 1 exchange with one surface atom, of which DFT followed the lowest if it came within about 0.6 eV of the hops. Every energy here is DFT's, but which sites a saddle joins, and the stability of each point in other directions, rest on that corrected potential.", "left_out": "The energies have no zero-point or thermal part, and no spin–orbit coupling. The cell is neutral, and the surface has no defects but those named."}, "known_errors": ["No measurement on a strained, capped, alloyed or partly covered metal was compared. Against 87 measured barriers on flat faces, mostly of metals, r²SCAN+rVV10's median error is 26% (0.08 eV), more often too high than too low, which misses our mark of 20%. Between cases that share an adatom or a substrate and differ by over 0.1 eV, it has the right order in 169 of 186 pairs, with a mean error of 47% of the mean difference. The measurements have errors too, and those of different laboratories sometimes differ severalfold. On the 67 that all three have, the median errors are 25% in r²SCAN+rVV10, 26% in PBEsol and 19% in RPBE.", "Against 26 measured adsorption energies of metal atoms, nearly all on metals, r²SCAN+rVV10's median error is 26% (0.53 eV; always guessing the measured median gives 15%), and it binds too strongly in 21. That misses our mark of 10%.", "A harder search from other starts, begun on another potential, was made for 24 random cases of this sort. It changed none of 31 barriers by over 0.03 eV, and 2 more had a value in only one of the searches. Rearranged structures are only met by chance, and it met one over 0.1 eV below the usual search's lowest in 1 of those cases. In one its lowest site was 1.6 eV (20%) higher.", "In 15 random cases on flat metals, two more layers with a finer k-mesh and more vacuum changed barriers by a mean of 0.01 eV (2% of their mean size) and at most 0.03 eV, and adsorption energies by a mean of 0.04 eV (1% or less of their mean size) and at most 0.14 eV. In 1 case the larger cell gave no barrier. In one more the two cells' lowest sites were unlike structures, 2.8 eV apart.", "In 11 random cases on flat metals, a wider cell changed barriers by a mean of 0.01 eV (3% of their mean size) and at most 0.07 eV, and adsorption energies by a mean of 0.04 eV (1% of their mean size) and at most 0.11 eV. In one more the two cells' lowest sites were unlike structures, 1.1 eV apart."], "meanings": "An adsorption energy is from the clean slab and the free atom, and is negative where the atom binds. A barrier for hopping is the highest saddle on the lowest route that was found from the adatom's lowest site to a copy of it, less that site's energy. A structure counts as rearranged, and not as a site, if an atom of the slab has left its place, or if the adatom lies over 2 Å below where it would touch the slab from above (by covalent radii). In an exchange the adatom takes a surface atom's place, and that atom becomes the adatom. Its barrier also counts from the lowest site.", "energies_eV": {"barrier for hopping, in the easiest direction": {"r²SCAN+rVV10": 0.766, "PBEsol": 0.783, "RPBE": 0.717}, "barrier for exchange with a surface atom": {"r²SCAN+rVV10": 1.081, "PBEsol": 1.055, "RPBE": 1.06}, "adsorption energy": {"r²SCAN+rVV10": -6.315, "PBEsol": -7.172, "RPBE": -5.922}}, "agreement_between_methods": ["The barrier for hopping spans 0.066 eV among these 3 methods, or 9% of their mean size.", "The adsorption energy spans 1.250 eV among these 3 methods, or 19% of their mean size.", "Of the easiest hop and exchange, the easiest hop is lower in r²SCAN+rVV10, PBEsol and RPBE.", "They agree on the sign of each energy that more than one of them gives."], "rates_per_second": {"about": "At 25, 100, 250 and 400 °C, for crossing one copy of that saddle from the site that its barrier counts from, by transition-state theory with no tunnelling or recrossing. Every method takes r²SCAN+rVV10's prefactors, which treat the adatom alone, on a held slab, as a quantum harmonic oscillator. The prefactors haven't been checked against measurements, and an error of 0.1 eV in a barrier changes a rate 49-fold at 25 °C and 5.6-fold at 400 °C.", "hopping, in the easiest direction": {"prefactor": "8.3e11, 8.3e11, 8.3e11, 8.2e11 (from vibrations of 0.8, 3.5 and 5.5 THz at the site, and 3.3 and 5.4 THz across the saddle)", "r²SCAN+rVV10": "9.3e-2, 3.7e1, 3.4e4, 1.5e6", "PBEsol": "4.8e-2, 2.2e1, 2.4e4, 1.1e6", "RPBE": "6.3e-1, 1.7e2, 1.0e5, 3.5e6", "fastest_over_slowest": "13, 7.8, 4.3, 3.1"}, "exchange with a surface atom": {"prefactor": "8.3e11, 8.3e11, 8.3e11, 8.2e11 (assumed to be that for hopping in the easiest direction, so these rates may be tenfold off or more)", "r²SCAN+rVV10": "4.4e-7, 2.1e-3, 3.2e1, 6.7e3", "PBEsol": "1.2e-6, 4.7e-3, 5.7e1, 1.0e4", "RPBE": "1.0e-6, 4.0e-3, 5.1e1, 9.6e3", "fastest_over_slowest": "2.8, 2.2, 1.8, 1.6"}}, "routes_in_r²SCAN+rVV10": {"barrier for hopping, in the easiest direction": "Routes of this height span the whole plane. On the corrected potential one of them has 1 move, of 2.9 Å, and advances by (2.9, 0.0) Å.", "barrier for exchange with a surface atom": "On the corrected potential the Mo atom that is pushed out ends 3.3 Å from where the adatom was, along [001]."}, "sites_and_saddles_in_r²SCAN+rVV10": {"lowest site": {"place": "a long bridge (the lattice's own site)", "nearest_neighbours_A": "2 Mo at 2.35", "height_over_the_clean_slab's_outermost_atom_A": 1.69, "most_displaced_atom_of_the_slab": "Mo, by 0.12 Å", "adatom's_Bader_charge_e": -0.26, "adatom's_Hirshfeld_moment_muB": 0.0, "change_in_the_work_function_eV": -0.33, "atoms_around_the_adatom_A": "W 0.00 0.00 0.00; Mo 0.94 1.33 -1.69; Mo -0.94 -1.32 -1.69; Mo 1.94 -1.37 -1.58; Mo -1.94 1.38 -1.58; Ta 0.00 0.00 -3.84"}, "saddle of the hop": {"energy_over_the_lowest_site_eV": 0.766, "place": "a short bridge", "nearest_neighbours_A": "2 Mo at 2.33", "height_over_the_clean_slab's_outermost_atom_A": 1.76, "most_displaced_atom_of_the_slab": "Mo, by 0.22 Å", "adatom's_Bader_charge_e": -0.22, "adatom's_Hirshfeld_moment_muB": 0.0, "change_in_the_work_function_eV": -0.3, "adatom's_rough_share_of_the_motion_along_the_path": 0.89, "atoms_around_the_adatom_A": "W 0.00 0.00 0.00; Mo 1.56 -0.04 -1.73; Mo -1.56 0.04 -1.73; Mo 0.40 2.52 -1.65; Mo -0.40 -2.52 -1.65; Mo -2.45 2.70 -1.72; Mo 2.45 -2.70 -1.72; Ta -0.45 1.35 -3.83; Ta 0.45 -1.35 -3.83"}, "saddle of the exchange": {"energy_over_the_lowest_site_eV": 1.081, "nearest_neighbours_A": "1 Mo at 2.44, 1 Ta at 2.56, 1 Mo at 2.57, 1 Mo at 2.59, 1 Mo at 2.60", "height_over_the_clean_slab's_outermost_atom_A": 0.49, "most_displaced_atom_of_the_slab": "Mo, by 1.37 Å, with its neighbours 1 Mo at 2.41, 1 Ta at 2.55, 1 W at 2.57, 2 Mo at 2.60 Å", "adatom's_Bader_charge_e": -0.43, "adatom's_Hirshfeld_moment_muB": 0.0, "change_in_the_work_function_eV": 0.17, "adatom's_rough_share_of_the_motion_along_the_path": 0.39, "atoms_around_the_adatom_A": "W 0.00 0.00 0.00; Mo 1.39 1.97 -0.34; Ta 0.27 0.38 -2.52; Mo -1.48 -2.10 -0.02; Mo -1.70 1.91 -0.44; Mo 2.37 -0.97 -0.44; Ta -2.59 0.26 -2.47; Ta 1.11 -2.36 -2.47; Ta -1.76 -2.48 -2.53; Ta -0.71 3.03 -2.56; Ta 3.09 0.34 -2.56; Mo -3.85 -1.11 -0.45; Mo 0.23 -4.00 -0.45"}, "end of the exchange": {"nearest_neighbours_A": "1 Mo at 2.39, 1 Ta at 2.70, 1 Ta at 2.71, 2 Mo at 2.86", "height_over_the_clean_slab's_outermost_atom_A": -0.0, "most_displaced_atom_of_the_slab": "Mo, by 2.40 Å, with its neighbours 1 Mo at 2.32, 1 W at 2.39 Å", "place": "in the place of the atom that it pushed out", "adatom's_Bader_charge_e": -0.32, "adatom's_Hirshfeld_moment_muB": 0.0, "change_in_the_work_function_eV": -0.35, "atoms_around_the_adatom_A": "W 0.00 0.00 0.00; Mo -0.94 -1.37 1.71; Ta -0.94 -1.33 -2.15; Ta 0.99 1.40 -2.09; Mo 2.86 -0.01 0.01; Mo -0.96 2.69 0.01; Mo -2.87 0.04 0.10; Mo 1.00 -2.69 0.10; Ta -1.88 1.35 -2.05; Ta 1.90 -1.32 -2.05; Mo -1.87 -2.65 0.00; Mo 1.87 2.65 0.01"}}, "clean_surface": {"work_function_eV": {"r²SCAN+rVV10": 4.53, "PBEsol": 4.52, "RPBE": 4.25}, "top_layer's_d_band_centre_from_the_Fermi_level_eV": {"r²SCAN+rVV10": {"Mo": 0.21}}}, "free_atom": {"moment_muB": {"r²SCAN+rVV10": 6.0, "PBEsol": 6.0, "RPBE": 6.0}, "note": "Each is that method's lowest state, while the real atom has 4 unpaired electrons (by ASE's table)."}, "run_times": ["r²SCAN+rVV10 relaxation of a bulk metal in the DFT code (1 atoms): 12 s on 8 vCPUs (AMD EPYC).", "r²SCAN+rVV10 relaxation of a clean slab (64 atoms): 757 s on 16 vCPUs (AMD EPYC).", "search for sites and paths on the learned potential PET-MAD-S v1.6.0 (65 atoms): 312 s on 8 vCPUs (AMD EPYC).", "r²SCAN+rVV10 single points that steer the search in the DFT code, 4 runs (65 atoms): 363 to 639 s each on 16 vCPUs (AMD EPYC, AMD EPYC 9755).", "search for sites and paths on the learned potential PET-OMat-S v1.0.0, corrected to the DFT points so far, 3 runs (65 atoms): 92 to 299 s each on 8 vCPUs (Intel Xeon).", "r²SCAN+rVV10 points that settle a minimum, and its search for lower states, in the DFT code, 2 runs (65 atoms): 1,079 to 1,305 s each on 16 vCPUs (AMD EPYC, Intel Xeon).", "r²SCAN+rVV10 points that settle a saddle, and its search for lower states, in the DFT code, 2 runs (65 atoms): 1,733 to 1,977 s each on 16 vCPUs (Intel Xeon).", "r²SCAN+rVV10 single point of a clean slab, with the search for lower states, in the DFT code (64 atoms): 1,065 s on 16 vCPUs (AMD EPYC).", "r²SCAN+rVV10 states of a free atom in the DFT code (1 atoms): 31 s on 8 vCPUs (AMD EPYC).", "r²SCAN+rVV10 single points for the adatom's vibrations in the DFT code, 2 runs (65 atoms): 419 to 491 s each on 16 vCPUs (AMD EPYC).", "PBEsol relaxation of a bulk metal in the DFT code (1 atoms): 8 s on 8 vCPUs (AMD EPYC).", "PBEsol relaxation of a clean slab, 2 runs (64 atoms): 21 to 402 s each on 16 vCPUs (AMD EPYC).", "PBEsol single point of a clean slab, with the search for lower states, in the DFT code (64 atoms): 351 s on 16 vCPUs (AMD EPYC).", "PBEsol states of a free atom in the DFT code (1 atoms): 13 s on 8 vCPUs (AMD EPYC).", "PBEsol points that settle a minimum, and its search for lower states, in the DFT code (65 atoms): 501 s on 16 vCPUs (AMD EPYC).", "PBEsol points that settle a saddle, and its search for lower states, in the DFT code, 2 runs (65 atoms): 520 to 843 s each on 16 vCPUs (AMD EPYC, Intel Xeon).", "RPBE relaxation of a bulk metal in the DFT code (1 atoms): 9 s on 8 vCPUs (AMD EPYC).", "RPBE relaxation of a clean slab, 2 runs (64 atoms): 42 to 372 s each on 16 vCPUs (AMD EPYC).", "RPBE single point of a clean slab, with the search for lower states, in the DFT code (64 atoms): 581 s on 16 vCPUs (Intel Xeon).", "RPBE states of a free atom in the DFT code (1 atoms): 13 s on 8 vCPUs (AMD EPYC).", "RPBE points that settle a minimum, and its search for lower states, in the DFT code (65 atoms): 761 s on 16 vCPUs (Intel Xeon).", "RPBE points that settle a saddle, and its search for lower states, in the DFT code, 2 runs (65 atoms): 687 to 919 s each on 16 vCPUs (AMD EPYC, Intel Xeon)."]}